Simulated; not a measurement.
{"formula": "BaIn2PaBr8", "space_group": "P2/m", "property": "relaxed structure and formation energy", "method": {"name": "r²SCAN+rVV10", "program": "dft", "known_error": "On compounds of Pa to Cm in our tests, with or without rVV10, it missed over 50 measured formation enthalpies by 0.07 to 0.08 eV per atom and 147 volumes by 2.2% on average. Its competing phases and elements may have used any of our builds. Put on one zero, their energies agreed within 0.13 meV per atom in nine of ten, but about one magnetic run in fifty ended in another state."}, "notes": ["The values with spin–orbit coupling rest on a further run, with no atom moved and the spins started along c. All the others leave it out. With Pa to Cm we haven't tested the coupling's effect on the formation energy against measurement, and it can differ much between functionals and between programs.", "The hull is built from a list of measured and predicted phases of these elements, in the same method. Most of those were relaxed by a learned potential and then loosely by DFT, which in a few left the potential's cell as it was.", "In our tests the cohesive energies of Th to Cm missed by up to 1 eV per atom.", "A label such as Br1 counts that element's sites, in the structure's order.", "Our list of phases has no other structure of this formula, so none was compared.", "Few compounds of Pa have been made, so a missing competing phase is likelier than usual.", "A partly filled 5f shell has several states in r²SCAN, and a calculation can end in one that is up to 0.1 eV per atom above the lowest, with another gap and another ranking of the magnetic orders.", "The moments on protactinium are the spins alone, without the orbital moment, which opposes the spin and is usually as large or larger. The real moments on protactinium, and their order, may be quite different, or they may vanish.", "Protactinium has no stable isotope, so this crystal is radioactive.", "With spin–orbit coupling a gap in r²SCAN+rVV10 is usually too narrow, so it needn't be nearer the real one than the gap without.", "r²SCAN+rVV10 can choose the wrong magnetic order, or give one to a crystal that really has none."], "caution": "Some of these results are doubtful; see the notes after them.", "structure": {"cell": {"a": 7.836, "b": 9.688, "c": 6.025, "beta": 105.68}, "sites": [["Ba", "1a", 0, 0, 0], ["In", "2l", 0.5, 0.2422, 0.5], ["Pa", "1b", 0, 0.5, 0], ["Br", "2m", 0.2451, 0, 0.5214], ["Br", "2n", 0.2123, 0.5, 0.4487], ["Br", "4o", 0.2309, 0.2809, 0.953]], "relaxed_in": "r²SCAN+rVV10", "before_relaxation": {"source": "a calculated one from the Alexandria database", "space_group": "P2/m", "cell": {"a": 7.442, "b": 9.452, "c": 7.463, "beta": 92.27}, "sites": [["Ba", "1a", 0, 0, 0], ["In", "2l", 0.5, 0.245, 0.5], ["Pa", "1b", 0, 0.5, 0], ["Br", "2m", 0.2658, 0, 0.3488], ["Br", "2n", 0.2024, 0.5, 0.3186], ["Br", "4o", 0.223, 0.2813, 0.8667]]}}, "values": {"formation_energy_eV_per_atom": -1.527, "energy_above_hull_meV_per_atom": 74, "cohesive_energy_eV_per_atom": 3.71, "band_gap_eV": 1.12, "gap_is_direct": false, "least_direct_gap_eV": 1.15, "density_g_per_cm3": 4.67, "volume_Å3_per_atom": 36.7, "magnetic_order": "ferromagnetic", "kind_of_order_is_decided_in_this_method": false, "net_moment_μB_per_formula_unit": 1.0, "formation_energy_with_spin_orbit_eV_per_atom": -1.52, "band_gap_with_spin_orbit_eV": 0.89, "dimensions_of_bonding": 3, "is_polar": false, "nearest_neighbours_Å": {"Pa–Br": 2.76, "In–Br": 3.11, "Ba–Br": 3.21}, "neighbours": {"Ba": "8 Br (2 at 3.21, 4 at 3.32 and 2 at 3.87 Å)", "In": "6 Br (2 at 3.11, 2 at 3.32 and 2 at 3.42 Å) [2 more Br at 3.89 Å]", "Pa": "6 Br (2 at 2.76 and 4 at 2.85 Å) [PaBr₆ octahedron, angles 82 to 98°]", "Br1": "2 In at 3.11 Å and 2 Ba at 3.21 and 3.87 Å", "Br2": "1 Pa at 2.76 Å and 2 In at 3.32 Å", "Br3": "1 Pa at 2.85 Å, 1 Ba at 3.32 Å and 1 In at 3.42 Å"}, "lowest_mixture_of_other_formulas": [{"formula": "In2PaBr6", "space_group": "P2_1/c", "share_of_atoms": 0.75, "formation_energy_eV_per_atom": -1.282, "structure_is_from": "Alexandria"}, {"formula": "BaBr2", "space_group": "Pnma", "share_of_atoms": 0.25, "formation_energy_eV_per_atom": -2.556, "structure_is_from": "the Materials Project"}], "energy_above_that_mixture_meV_per_atom": 74}, "notes_on_the_results": {"notes": ["DFT reaches this structure both by itself and after a learned potential has taken the relaxation's first steps. No distortion of lower symmetry was looked for, except any that an order of spins or orbitals brings, so the crystal may be unstable against one.", "Another state ties with parallel spins, which are shown by convention.", "The lowest orders that were compared lie within 1 meV per magnetic atom of each other, so in this method the crystal would order only below about 10 K, if at all, unless other pairs of spins couple more strongly.", "The crystal's relaxation moved far from the starting structure.", "Through its 8 Br, Ba shares edges with 2 Ba, 4 In and 2 Pa, and corners with 4 In. Through its 6 Br, In shares edges with 2 Ba, 2 In and 2 Pa, and corners with 2 Ba. Through its 6 Br, Pa shares edges with 2 Ba and 4 In.", "The strongest bonds, judged by their lengths, form a three-dimensional network, which would be layers without the Ba–Br bonds of 3.87 Å or more.", "The formation energy is relative to bcc Ba, fcc In, tetragonal Pa and solid Br₂.", "The magnetic order is undecided, since the lowest states are too close to rank with confidence.", "The band gap is indirect, from the zone-boundary point k = (0.5, 0, 0) to the zone-boundary point k = (0, 0.5, 0.5). Both edges of the gap belong to the majority spin. The least direct gap within one spin lies at the zone-boundary point k = (0, 0.5, 0.5). r²SCAN puts the filled 5f levels of protactinium too high and the empty ones too low, so the real gap may be much wider than r²SCAN's, as it was by 1.5 to 2 eV in our tests of three dioxides. Here k is in the reciprocal axes of the conventional cell."]}, "run_times": {"relaxation_and_ground_state": ["The learned potential PET-MAD, first guess at the structure, which DFT may not use (12 atoms): 20 s on 4 vCPUs (AMD EPYC).", "r²SCAN+rVV10 single point, 6 runs (12 atoms): from 10 s (20 k-points, light settings) to 38 s (24 k-points, spin-polarised) on 4 vCPUs (Intel Xeon), summing to 2.7 min.", "r²SCAN+rVV10 single point, 14 runs (spin-polarised): from 8 s (12 atoms, 3×3×3 k-mesh) to 34 s (24 atoms, 36 k-points, light settings) on 16 vCPUs, summing to 3.6 min.", "r²SCAN+rVV10 relaxation, 7 runs (spin-polarised): from 9 s (12 atoms, 20 k-points, 2 steps) to 62 s (12 atoms, 16 k-points, 11 steps) on 16 vCPUs (Intel Xeon), summing to 3.3 min.", "r²SCAN+rVV10 single point with band energies, 3 runs (12 atoms, spin-polarised): from 30 s (20 k-points, bands at 18 k-points) to 40 s (96 k-points, bands at 58 k-points) on 16 vCPUs (Intel Xeon), summing to 1.8 min.", "r²SCAN+rVV10+SOC single point with band energies, 2 runs (12 atoms, 20 k-points): 31 s (with a search for the band edges over many further k-points) and 34 s (bands at 18 k-points) on 16 vCPUs (Intel Xeon).", "Together these used 2.8 vCPU-hours."]}}